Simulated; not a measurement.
{"formula": "CoRu3", "space_group": "P-6m2", "property": "shifts of the vibrations at Γ with pressure", "method": {"name": "harmonic modes at Γ, from force constants by displacements in r²SCAN, in cells with 2% less and more volume, with the shape and atoms relaxed, in the same magnetic order", "program": "The DFT code, with our own scripts for the modes and their slopes", "known_error": "In our only test on a metal, Sb, the slope was nearly twice the measured one, while in 14 insulators without moments, half of 62 measured slopes, all under 10 cm⁻¹ per GPa, were met within 0.4."}, "notes": ["A Grüneisen parameter is −d ln ν/d ln V, and a slope is that times the frequency over the bulk modulus, both at zero pressure and 0 K.", "In our tests, two codes' Grüneisen parameters differed by up to 0.15 for lines above 170 cm⁻¹, and mostly by up to 0.4 for those from 90 to 150, and none under 90 was compared. For a line near 90 cm⁻¹ that pressure softens fast, they were −5.9 and −4.4.", "The k-points can move a metal's low modes far: in our tests a denser mesh raised one by half in one metal, and made a large imaginary one real in another.", "The remaining notes are on the crystal's structure and ground state.", "r²SCAN puts the magnetic metals Cr, Fe and Co too low in energy beside many of their compounds, so one that has been made can seem unstable, most of all where that element is among its competing phases.", "r²SCAN can give a metal moments that are too large, or that the real one lacks, and can choose the wrong order."], "caution": "Some of these results are doubtful; see the notes after them.", "values": {"highest_mode_slope_cm-1_per_GPa": 2.9, "highest_mode_gruneisen_parameter": 3.08, "least_gruneisen_parameter_of_modes_from_50_cm-1": 1.39, "modes": [{"frequency_cm-1": 127, "symmetry": "E″", "allowed_in": "Raman", "gruneisen_parameter": 1.5, "slope_cm-1_per_GPa": 0.7, "kinetic_energy_and_motion": "Ru 100%"}, {"frequency_cm-1": 132, "symmetry": "E′", "allowed_in": "Raman and infrared", "gruneisen_parameter": 2.8, "slope_cm-1_per_GPa": 1.3, "kinetic_energy_and_motion": "Co 75%, Ru 25%"}, {"frequency_cm-1": 196, "symmetry": "E′", "allowed_in": "Raman and infrared", "gruneisen_parameter": 1.39, "slope_cm-1_per_GPa": 0.9, "kinetic_energy_and_motion": "Ru 91%"}, {"frequency_cm-1": 209, "symmetry": "A1′", "allowed_in": "Raman", "gruneisen_parameter": 1.95, "slope_cm-1_per_GPa": 1.4, "kinetic_energy_and_motion": "Ru 100%"}, {"frequency_cm-1": 241, "symmetry": "A2″", "allowed_in": "infrared", "gruneisen_parameter": 1.85, "slope_cm-1_per_GPa": 1.6, "kinetic_energy_and_motion": "Ru 60%, Co 40%"}, {"frequency_cm-1": 272, "symmetry": "A2″", "allowed_in": "infrared", "gruneisen_parameter": 3.08, "slope_cm-1_per_GPa": 2.9, "kinetic_energy_and_motion": "Ru 56%, Co 44%"}], "bulk_modulus_GPa": 289, "percent_change_of_axes_for_1_percent_of_volume": {"a": 0.33, "c": 0.34}}, "structure": {"cell": {"a": 2.677, "c": 8.337}, "sites": [["Co", "1a", 0, 0, 0], ["Ru", "1b", 0, 0, 0.5], ["Ru", "2h", "1/3", "2/3", 0.2462]], "relaxed_in": "r²SCAN", "starting_structure": "an ordered model of a disordered alloy, made by putting other elements into a structure from the Materials Project or the Crystallography Open Database and relaxing it with the learned potential PET-OMat"}, "ground_state": {"method": "r²SCAN", "program": "dft", "energy_above_hull_meV_per_atom": 108, "magnetic_order": "ferromagnetic"}, "notes_on_the_results": {"notes": ["If it's really a metal, free electrons largely hide the infrared lines.", "A separate calculation of its harmonic spectrum, by frozen waves, found no imaginary mode at its own wavevectors."]}, "run_times": {"this_property": ["r²SCAN relaxation in a fixed cell, 5 runs (4 atoms, 5,000 k-points, spin-polarised): from 16 s (1 step) to 23 s (3 steps) on 16 vCPUs (AMD EPYC), summing to 95 s.", "r²SCAN finite-difference Γ-point phonons with their ground state, 3 runs (4 atoms, 4,608 k-points, spin-polarised): 5.4 to 6.1 min each on 16 vCPUs (AMD EPYC), summing to 18 min.", "Together these used 5.1 vCPU-hours."]}}